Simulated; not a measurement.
{"formula": "NdScO3", "space_group": "Pnma", "property": "band gap under pressure", "method": {"name": "r²SCAN, from cells of slightly less and more volume with the shape and atoms relaxed, at 0 K", "program": "our DFT code", "known_error": "In our tests of r²SCAN on nine mostly stiff crystals without moments, the gap's dE/d ln V was on average 1.0 eV from the measured one and its dE/dP 7 meV per GPa, though a soft crystal's error per GPa can be many times that; none of those tests used our PAW files with 4f in the core."}, "notes": ["With 4f held in the core, the band edges are those of the other electrons, and the real crystal may have a 4f level between them.", "The remaining notes are on the crystal's structure and ground state.", "Nd is calculated as trivalent, with its 4f electrons held in the core, so their moment and levels are left out. Its PAW file is pslibrary's, regenerated with an added f projector that was set by agreement with VASP.", "The gap in r²SCAN is usually too narrow, but the 4f levels that are left out, above all Pr's and Tb's, can really lie inside a wide gap, and make the real one narrower still."], "structure": {"cell": {"a": 5.8, "b": 8.019, "c": 5.578}, "sites": [["Nd", "4c", 0.0565, 0.25, 0.4844], ["Sc", "4a", 0, 0, 0], ["O", "4c", 0.4603, 0.25, 0.6081], ["O", "8d", 0.2001, 0.5571, 0.699]], "relaxed_in": "r²SCAN", "starting_structure": "a measured one from the Crystallography Open Database"}, "values": {"gap_slope_with_pressure_meV_per_GPa": 11.7, "gap_slope_with_log_volume_eV": -2.03, "least_direct_gap_slope_with_log_volume_eV": -2.03, "hydrostatic_bulk_modulus_GPa": 174}, "ground_state": {"method": "r²SCAN", "program": "our DFT code", "energy_above_hull_meV_per_atom": 0, "band_gap_eV": 4.92, "magnetic_order_without_4f_moments": "none"}, "notes_on_the_results": {"notes": ["With 2% less and more volume (steps of 0.02 in ln V), and the shape and atoms relaxed, the pressure changes by +3.63 and −3.32 GPa, which is a bulk modulus of 174 GPa. Each 1% of volume changes a by 0.31%, b by 0.39% and c by 0.30%.", "The r²SCAN gap changes by +39 meV when squeezed and by −42 meV when stretched, so dE/d ln V is −2.03 eV and dE/dP is 11.7 meV per GPa.", "The gap stays direct, so the least direct gap has nearly the same slope."]}, "run_times": {"this_property": ["Our DFT code, r²SCAN relaxation in a fixed cell, 8 runs (20 atoms, 150 k-points): from 12 s (2 steps) to 34 s (4 steps) on 16 vCPUs (AMD EPYC), summing to 2.5 min.", "Our DFT code, r²SCAN single point with band energies, 3 runs (20 atoms, 36 k-points, bands at 47 k-points): 7 to 9 s each on 16 vCPUs (AMD EPYC), summing to 25 s.", "Together these used 46 vCPU-minutes."]}}